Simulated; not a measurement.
{"formula": "GaMoO4", "space_group": "I4_1md", "property": "altermagnetism and spin splitting", "method": {"name": "r²SCAN+U (U = 2.7 eV on Mo)", "program": "dft", "known_error": "Its classing of a given order agreed with a second analysis for all 137 antiferromagnets in our tests, and r²SCAN overstated the largest splitting by 40% in the one metal that we set against photoemission (Yang et al., arXiv:2405.12575)."}, "notes": ["A mean splitting is over a k-mesh with points where symmetry allows no splitting, which in our tests made it typically 5% too low, and can hide most of a small one.", "The search can miss an order that alternates from cell to cell, which would be no altermagnet. In our tests on 166 altermagnets that such a search had put below all other sorts of order, a missed one cut that lead by over 25% in a quarter of them, and lay below the altermagnet in two.", "The remaining notes are on the crystal's structure and ground state.", "The gap in r²SCAN+U may be too narrow, but a U on Mo or W can also open a gap in a crystal that is really a metal.", "r²SCAN+U can choose the wrong magnetic order, or give one to a crystal that really has none.", "A U can give moments to a compound with one d electron that really has none, as it does the metal SrVO₃, and VO₂, whose ions really pair."], "structure": {"cell": {"a": 6.411, "c": 6.196}, "sites": [["Ga", "4a", 0, 0, 0], ["Mo", "4a", 0, 0, 0.4819], ["O", "8b", 0, 0.1938, 0.2479], ["O", "8b", 0, 0.206, 0.7631]], "relaxed_in": "r²SCAN+U (U = 2.7 eV on Mo)", "starting_structure": "a calculated one from the Alexandria database"}, "values": {"is_altermagnet": true, "largest_spin_moment_within_a_sphere_μB": 0.54, "wave_type": "d", "mean_splitting_in_the_top_1_eV_of_filled_states_eV": 0.033, "mean_splitting_in_the_bottom_1_eV_of_empty_states_eV": 0.1, "largest_splitting_in_those_filled_states_eV": 0.221, "is_clearly_below_other_sorts_of_order": true, "best_other_order_less_best_altermagnet_meV_per_magnetic_atom": 2.0}, "ground_state": {"method": "r²SCAN+U", "program": "dft", "energy_above_hull_meV_per_atom": 20, "magnetic_order": "antiferromagnetic"}, "notes_on_the_results": {"notes": ["In the calculated order, spins are opposed in all of the Mo–Mo pairs at 3.56 Å. The real crystal's pattern can be another.", "It is an altermagnet, of d-wave type. No translation or inversion takes one spin's atoms to the other's, but a fourfold screw rotation does. So the two spins' bands are split, with a sign that changes across two surfaces through Γ. Of the orders that were searched, the best that isn't an altermagnet lies 2 meV per Mo higher. That compares the best order of each sort on the structure and k-points of the search's rougher runs, and so leaves out what each gains by relaxing.", "The splittings leave out spin–orbit coupling, and are between each band and the same band of the other spin at its k-point. The largest splitting found in the top 1 eV of the filled states is 0.22 eV, between −0.30 and −0.07 eV from the valence top, at a point near k = (0.5, 0, 0). Bands are paired in order of energy, which understates a splitting where they cross. Here k is in the reciprocal axes of the conventional cell."]}}